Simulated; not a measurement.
{"formula": "NiNb2O6", "space_group": "Pbcn", "property": "relaxed structure and ground state", "method": {"name": "vdW-DF-cx", "program": "VASP 6.6.1", "in_general": "The crystal is relaxed with density functional theory in VASP, a plane-wave PAW code, using vdW-DF-cx, a nonlocal van der Waals functional, with spin. DFT starts from a learned potential's guess (PET-MAD or PET-OMat) where that lies near the starting structure, and from the starting structure too where the guess goes far. A few collinear magnetic orders are tried wherever a moment survives, and the relaxation keeps the starting symmetry unless such an order lowers it. All this is at 0 K, for perfectly ordered crystals, without zero-point energy, spin–orbit coupling or a Hubbard U. VASP gives the energies, forces and stresses, and our own optimiser moves the atoms and the cell, with the stress corrected for the finite cutoff.", "caveats": ["This functional's exchange is a GGA's, which makes a magnetic insulator's gap far too narrow, or closes it. In our test rev-vdW-DF2 gave NiCl₂ 1.0 eV, where HSE06 gave 4.2."]}, "notes": ["This functional's exchange is a GGA's, which makes a magnetic insulator's gap far too narrow, or closes it. In our test rev-vdW-DF2 gave NiCl₂ 1.0 eV, where HSE06 gave 4.2."], "caution": "Some of these results are doubtful; see the notes after them.", "structure": {"cell": {"a": 13.949, "b": 5.661, "c": 5.007}, "sites": [["Ni", "4c", 0, 0.1504, 0.25], ["Nb", "8d", 0.1581, 0.3184, 0.7412], ["O", "8d", 0.0776, 0.1142, 0.9142], ["O", "8d", 0.0923, 0.391, 0.4148], ["O", "8d", 0.244, 0.3796, 0.0713]], "relaxed_in": "vdW-DF-cx", "starting_structure": "a measured one from the Crystallography Open Database", "before_relaxation": {"space_group": "Pbcn", "cell": {"a": 14.032, "b": 5.687, "c": 5.033}, "sites": [["Ni", "4c", 0, 0.1554, 0.25], ["Nb", "8d", 0.1591, 0.319, 0.745], ["O", "8d", 0.079, 0.117, 0.912], ["O", "8d", 0.094, 0.391, 0.425], ["O", "8d", 0.243, 0.378, 0.078]]}}, "values": {"volume_Å3_per_atom": 10.98, "density_g_per_cm3": 5.72, "formation_energy_eV_per_atom": -2.32, "band_gap_eV": 1.19, "least_direct_gap_eV": 1.24, "magnetic_order": "antiferromagnetic", "net_spin_moment_μB_per_formula_unit": 0.0, "largest_atomic_spin_moment_μB": 1.5}, "measured": ["Measured at an unlisted temperature: a = 14.032 Å, b = 5.687 Å and c = 5.033 Å (Wichmann and Müller-Buschbaum, Zeitschrift für anorganische und allgemeine Chemie, 1983; COD 2002316). The relaxed volume is 1.6% smaller. In the measured cell, the relaxed fractional coordinates put every atom within 0.06 Å of its measured place."], "notes_on_the_results": {"notes": ["Relaxed NiNb₂O₆: space group Pbcn, 36 atoms in the primitive cell, 10.98 Å³ per atom, 5.72 g/cm³", "Neighbours: Ni has 6 O (2 at 2.01, 2 at 2.02 and 2 at 2.05 Å) [NiO₆ octahedron, angles 83 to 97°]. Nb has 6 O at 1.83 to 2.25 Å [NbO₆ octahedron, uneven bonds, angles 77 to 106°]. O1 has 1 Nb at 1.83 Å and 2 Ni at 2.01 and 2.02 Å. O2 has 2 Nb at 1.92 and 2.07 Å and 1 Ni at 2.05 Å. O3 has 3 Nb (1 at 1.96, 1 at 2.07 and 1 at 2.25 Å). The shortest Ni–Ni distance is 3.03 Å, Nb–Nb 3.24 Å and Ni–Nb 3.44 Å.", "Formation energy: −2.320 eV per atom, from ferromagnetic fcc Ni (space group Fm-3m), bcc Nb (space group Im-3m) and O₂ molecules.", "Magnetism: undecided, since the lowest states are too close to rank with confidence. One has a net moment of 2.0 μB per formula unit, and the results here are for another, which is antiferromagnetic, with no net moment. Spins are parallel out to 5.66 Å, and opposed in all of the Ni–Ni pairs at 7.50 Å and in all at 7.53 Å. The spins form alternating (100) layers, 7.0 Å apart. The moments within atomic spheres, whose radii are about 0.4 of each atom's shortest bond and so grow with it, are Ni ±1.50, O1 ±0.10, O2 ±0.04 μB.", "No state is clearly lower than this one, of those found from 12 collinear starts. On the structure relaxed from parallel spins, rougher runs with fewer k-points give the states these energies in meV per Ni, by the share of Ni–Ni pairs that are opposed: none at 3.03 Å, all at 4.68 Å, none at 5.01 Å and half at 7.50 Å, −2.2; none at 3.03 Å, none at 4.68 Å, none at 5.01 Å and half at 7.50 Å, −0.6; parallel, 0; this order (none at 3.03 Å, none at 4.68 Å, none at 5.01 Å and all at 7.50 Å), +0.6; all at 3.03 Å, all at 4.68 Å, none at 5.01 Å and half at 7.50 Å, +4.1. With the full k-points, and relaxed only where that promised a gain, this state lies 0.2 meV per Ni below parallel spins. Relaxing this order promised next to no gain, so its structure is the one to which the parallel start relaxed. The gap depends on the order: in vdW-DF-cx and on the same k-points, the other state, with a net moment of 2.0 μB per formula unit, has a gap that is 0.06 eV narrower. The list leaves out further states, from +2.4 up.", "Band gap (vdW-DF-cx): 1.19 eV, indirect, from a point near k = (0.12, 0, 0.29) to Γ. The least direct gap is 1.24 eV, at a point near k = (0.2, 0, 0.25). Here k is in the reciprocal axes of the conventional cell."]}, "run_times": {"this_calculation": ["The learned potential PET-OMat, first guess at the structure, which DFT may not use (36 atoms): 10 s on 4 vCPUs (AMD EPYC).", "VASP, vdW-DF-cx single point, 21 runs: from 2.6 min (36 atoms, 12 k-points, spin-polarised, light settings) to 2.2 h (72 atoms, 36 k-points, spin-polarised) on 32 vCPUs, summing to 8.7 h.", "The learned potential PET-OMat, finite-difference Hessian to precondition DFT's relaxation (36 atoms): 14 s on 4 vCPUs (AMD EPYC).", "VASP, vdW-DF-cx relaxation (36 atoms, 12 k-points, spin-polarised, 4 steps): 18 min on 32 vCPUs (AMD EPYC).", "VASP, vdW-DF-cx single point with band energies (36 atoms, 72 k-points, bands at 115 k-points, spin-polarised): 40 min on 32 vCPUs (AMD EPYC).", "Together these used 308 vCPU-hours."]}}